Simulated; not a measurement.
{"formula": "VO", "space_group": "Pmmn", "property": "refractive index and optical absorption", "method": {"name": "r²SCAN+U by independent particles, moved to HSE06's gap, without excitons, local fields, phonons or spin–orbit coupling", "program": "dft", "known_error": "We have no test on magnets, and in our tests on 54 other crystals with direct gaps over 1.2 eV, it missed the refractive index measured below the gap by 3% on average."}, "notes": ["In a magnet one shift for all transitions is crude, and those within an ion's own shell, which colour many such crystals, are missing.", "The onsets share the error of HSE06's gap. In our tests on seven magnetic oxides of Ti or V, HSE06's gap was 0.9 to 2.2 eV wider than the measured one.", "The remaining notes are on the crystal's structure and ground state.", "In our tests on oxides, the gap in r²SCAN with a U missed measured ones by 0.5 eV on average, and was about as often too wide as too narrow.", "r²SCAN+U can choose the wrong magnetic order, or give one to a crystal that really has none."], "caution": "The crystal's structure or ground state is in some doubt; see the notes after the results.", "structure": {"origin_choice": 2, "cell": {"a": 3.149, "b": 4.299, "c": 2.958}, "sites": [["V", "2a", 0.25, 0.25, 0.2146], ["O", "2b", 0.25, 0.75, 0.2818]], "relaxed_in": "r²SCAN+U (U = 1 eV on V)", "starting_structure": "a calculated one from the Materials Project"}, "values": {"refractive_index_at_long_wavelengths": 2.29, "electronic_permittivity": 5.25, "refractive_index_at_589_nm": 2.38, "refractive_index_at_589_nm_by_polarisation": {"along a": 2.31, "along b": 2.39, "along c": 2.43}, "birefringence_at_long_wavelengths": 0.098, "birefringence_at_589_nm": 0.116, "abbe_number": 20, "onset_of_direct_absorption_at_1_per_μm_eV": 3.78, "onset_above_band_gap_eV": 0.63, "onset_of_direct_absorption_at_10_per_μm_eV": 4.31, "direct_absorption_at_589_nm_per_μm": 0, "efficiency_of_an_ideal_solar_cell_0.5_μm_thick_by_direct_absorption_percent": 0.3}, "ground_state": {"method": "r²SCAN+U", "program": "dft", "energy_above_hull_meV_per_atom": 0, "magnetic_order": "antiferromagnetic"}, "notes_on_the_results": {"notes": ["Every transition is moved up by 0.94 eV, which makes the least direct gap 3.63 eV, as in HSE06. The band gap in HSE06 is 3.16 eV, and without phonons nothing is absorbed between the two.", "The transition across r²SCAN+U's least direct gap is forbidden or nearly so: its Kane energy 2|p|²/m is under 0.01 eV. No transition at that point up to 3.0 eV higher has a mean Kane energy of 1 eV.", "Some polarisation reaches 1 per μm at 3.76 eV, and at 3.94 eV all of them do, a spread of 0.18 eV. By axis, it is first reached at 3.76 eV along a, 3.79 eV along b and 3.94 eV along c.", "Up to 11 eV, the mean ε₂, smoothed, has peaks of 10 at 5.6 eV and 7.9 at 9.8 eV.", "Sunlight (AM1.5G) offers 1.2 mA/cm² above the band gap of 3.16 eV, of which a film 500 nm thick on a mirror, with no reflection at its front, absorbs 0.1 by direct transitions. With only the radiative loss of a perfect absorber with that gap, a film's efficiency would be 0.3%. With so indirect a gap a real film also absorbs with a phonon's help, as silicon does, and could be far more efficient.", "The remaining notes are on the crystal's structure and ground state.", "The crystal's relaxation began in space group P4/nmm with 4 atoms in the primitive cell, and didn't keep that symmetry.", "The lowest calculated mixture of competing phases rests on the fitted energy of V, with which that metal's compounds are usually off by 0.1 eV for each of its atoms, and seldom by over 0.3. Alloys and other metal-rich compounds of V are left out in r²SCAN+U, and one of them might lower the mixture."]}, "run_times": {"this_property": ["HSE06 single point with band energies (8 atoms, 108 k-points, bands at 13 k-points, spin-polarised): 15 s on 16 vCPUs (AMD EPYC).", "r²SCAN+U single point with independent-particle optics, 2 runs (8 atoms, 432 k-points, spin-polarised): 37 s (1 k-point for the optics, 33 empty bands) and 9.6 min (41 empty bands) on 4 vCPUs (AMD EPYC).", "Together these used 45 vCPU-minutes."]}}